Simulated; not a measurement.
{"formula": "Ba2SrNbO6", "space_group": "P2_1/c", "property": "band gap", "method": {"name": "HSE06, without phonons or spin–orbit coupling", "program": "dft", "known_error": "We have no test on such magnets, and in our tests on 44 magnetic insulators of 3d metals HSE06 missed the measured gap by 0.7 eV on average."}, "notes": ["The least direct gap is taken within one spin.", "HSE06's band edges were sought on its k-mesh, at points where the ground state's bands lie at or near their edges, and where its own levels pointed to a narrower gap. So a place that symmetry doesn't fix is usually taken from those bands, and is only rough.", "Coordinates of k are in the reciprocal axes of the conventional cell.", "The remaining notes are on the crystal's structure and ground state.", "r²SCAN can give a metal moments that are too large, or that the real one lacks, and can choose the wrong order."], "caution": "The crystal's structure or ground state is in some doubt; see the notes after the results.", "structure": {"cell": {"a": 6.128, "b": 6.188, "c": 10.579, "beta": 125.05}, "sites": [["Ba", "4e", 0.2586, 0.0324, 0.7489], ["Sr", "2a", 0, 0, 0], ["Nb", "2d", 0.5, 0, 0.5], ["O", "4e", 0.1991, 0.0246, 0.2776], ["O", "4e", 0.2842, 0.6938, 0.0383], ["O", "4e", 0.3561, 0.2453, 0.0464]], "relaxed_in": "r²SCAN", "starting_structure": "a calculated one from the Alexandria database"}, "values": {"band_gap_eV": 0.35, "gap_type": "indirect", "valence_top_at": "near k = (0.25, 0, −0.25)", "conduction_bottom_at": "Γ", "least_direct_gap_eV": 0.43, "least_direct_gap_at": "near k = (0.11, 0, −0.1)", "sizes_of_the_largest_moments_within_atomic_spheres_μB": {"O": 0.26}}, "ground_state": {"method": "r²SCAN", "program": "dft", "energy_above_hull_meV_per_atom": 90, "band_gap_eV": 0.0, "magnetic_order": "ferromagnetic", "kind_of_order_is_decided_in_this_method": false}, "notes_on_the_results": {"notes": ["At their nearest, the two edges' k-points lie 0.26 Å⁻¹ apart.", "Both edges belong to the minority spin.", "The remaining notes are on the crystal's structure and ground state.", "The magnetic order is undecided, since the lowest states are too close to rank with confidence.", "The crystal's carriers and moments are those of holes in its anions' p bands. A functional without exact exchange spreads such holes too far, and so can a hybrid on the same symmetric structure. A real crystal would probably trap them, on single anions or in bonds between two, and not be a magnetic metal."]}, "run_times": {"this_property": ["HSE06 single point with band energies, 4 runs (20 atoms, 54 k-points, spin-polarised): from 82 s (bands at 10 k-points) to 1.7 min (bands at 8 k-points) on 16 vCPUs (AMD EPYC), summing to 6.2 min.", "PBEsol+U single point (20 atoms, 8 k-points, spin-polarised): 10 s on 4 vCPUs (AMD EPYC).", "HSE06 single point (20 atoms, 54 k-points, spin-polarised): 81 s on 16 vCPUs (AMD EPYC).", "Together these used 2.0 vCPU-hours."]}}